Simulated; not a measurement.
{"material": "amorphous Hf₅₁Al₂₆Ti₂₃ oxide", "nominal_atomic_percent": {"Al": 9.06, "Hf": 17.77, "O": 65.16, "Ti": 8.01}, "how_its_cells_were_made": "The learned potential PET-MAD-S 1.6 cooled 6 melts of about 100 atoms (starting temperature 4000 to 4400 K) at 88 to 97 K/ps, with its pressure corrected to DFT's, to 45% of their starting temperature, and then to 300 K in a few ps. VASP, in r²SCAN+rVV10 without spin, then relaxed each glass's atoms and volume at 0 K. Springs kept the hot anions from pairing. So fast a quench leaves more disorder than a real glass has, and the composition may really crystallise or unmix.", "cell": "Number 5 of 6. One cell's values scatter about the glass's.", "atoms_in_the_cell": {"Al": 10, "Hf": 18, "O": 67, "Ti": 8}, "structure": {"method": "A learned potential's quench, last relaxed in r²SCAN+rVV10 by our DFT code.", "cubic_cell_side_angstrom": 10.704, "positions_angstrom": {"Al": [[4.04, 4.1, 0.86], [8.4, 5.61, 9.29], [9.39, 8.7, 1.42], [2.7, 8.16, 2.54], [9.86, 8.51, 8.88], [6.01, 8.79, 5.47], [4.34, 6.64, 4.68], [5.3, 9.14, 9.36], [0.25, 4.94, 0.31], [7.83, 10.58, 3.57]], "Hf": [[1.64, 5.86, 7.6], [4.03, 0.7, 6.5], [10.05, 2.21, 9.23], [9.59, 2.27, 2.45], [5.36, 6.23, 9.33], [4.03, 3.06, 4.09], [1.59, 2.33, 0.8], [6.72, 2.75, 8.83], [1.5, 2.7, 6.39], [7.84, 0.15, 10.68], [7.68, 6.62, 6.42], [5.98, 8.29, 2.04], [7.69, 10.61, 7.18], [10.53, 7.38, 3.74], [2.12, 10.06, 10.24], [0.75, 10.58, 3.68], [7.58, 2.62, 5.12], [0.8, 9.69, 6.76]], "O": [[3.37, 6.26, 6.27], [5.19, 4.11, 8.96], [8.11, 3.82, 2.02], [5.54, 7.96, 10.67], [3.81, 9.99, 9.4], [4.33, 7.59, 2.92], [0.16, 3.68, 1.67], [7.47, 1.58, 3.01], [0.05, 5.33, 3.67], [2.85, 9.79, 6.93], [7.99, 0.52, 5.28], [9.19, 6.95, 8.34], [7.87, 9.65, 1.75], [10.57, 2.13, 7.39], [9.26, 1.47, 0.58], [8.1, 4.55, 5.86], [5.96, 3.36, 4.32], [3.33, 2.93, 10.43], [0.18, 8.98, 2.32], [6.81, 6.55, 2.42], [0.64, 3.53, 10.02], [1.22, 0.7, 5.53], [9.39, 5.63, 0.12], [0.95, 6.04, 9.54], [1.56, 5.77, 1.26], [4.25, 8.38, 5.36], [4.76, 2.04, 2.31], [1.83, 7.0, 3.53], [5.68, 4.24, 1.39], [3.71, 2.71, 6.05], [8.52, 3.77, 9.07], [5.02, 1.65, 8.22], [5.18, 10.14, 1.63], [2.52, 1.52, 7.84], [2.46, 4.06, 7.81], [5.18, 7.94, 8.03], [8.35, 1.09, 8.89], [0.14, 9.04, 4.97], [7.03, 5.83, 10.5], [1.83, 3.52, 4.46], [6.09, 6.8, 5.23], [9.6, 9.75, 7.58], [0.86, 1.51, 2.53], [9.25, 9.13, 10.42], [9.22, 7.12, 2.18], [9.54, 0.29, 3.27], [3.93, 5.69, 0.15], [0.89, 9.03, 8.99], [5.72, 10.34, 6.46], [3.2, 6.8, 8.78], [3.71, 5.17, 3.86], [2.79, 0.61, 1.06], [6.94, 5.8, 8.08], [6.78, 10.0, 9.15], [2.6, 9.78, 3.17], [9.39, 6.64, 5.27], [7.51, 8.63, 6.47], [9.51, 3.01, 4.43], [1.44, 7.72, 6.84], [2.44, 8.34, 0.74], [6.6, 1.86, 0.1], [4.01, 0.9, 4.39], [0.38, 4.65, 6.5], [7.15, 2.13, 6.98], [6.6, 9.29, 3.86], [2.84, 3.63, 2.09], [0.86, 0.98, 10.09]], "Ti": [[6.44, 2.7, 1.8], [2.4, 6.68, 10.53], [7.93, 5.6, 1.44], [3.49, 7.99, 7.02], [3.96, 0.33, 2.5], [1.88, 4.95, 3.19], [3.64, 2.85, 8.6], [9.83, 4.73, 5.18]]}}, "density": {"method": "The volume that VASP's r²SCAN+rVV10 gave after the learned potential's quench.", "known_error": "It was 4% from the measured density (root mean square) in 45 oxide glasses and dense films.", "g_per_cm3": 6.68}, "thermal_conductivity": {"method": "Calculated by the harmonic theory of Allen and Feldman, in r²SCAN+rVV10 without spin, by our plane-wave PAW DFT code. That relaxed the cell's atoms again at its volume, to 0.003 eV/Å, and found its force constants by perturbation theory, at 500 eV and Γ. They were interpolated to 4×4×4 wavevectors, with the long-ranged forces of the Born charges. A mode's diffusivity sums its couplings to the others by the heat flux, and we gave that sum's delta function a Gaussian's standard deviation of 1.2 meV, which is four spacings of the lower half of the modes. The modes have Bose–Einstein statistics, and the structure is frozen at every temperature. Anharmonicity, the long free paths of sound waves, any electrons' heat and a film's interfaces are left out.", "known_error": "It usually reads low, and it failed its check on films. For about 55 bulk oxide glasses at room temperature, it gave a median 0.8 of the measured value, and 0.65 to 1.1 for eight in ten. About a quarter of those were measured as diffusivities, which we multiplied by our own heat capacities. For 19 oxide and nitride films the median was 0.8 too, but that range was 0.5 to 1.6, and it predicted the changes between one laboratory's films no better than assuming none. In–Zn and In–Ga–Zn oxides read 0.45 to 0.75, and no oxide of Hf or Zr could be checked. Other temperatures are nearly unchecked, and the cold values can be much lower still, as Si₃N₄'s was at 100 K.", "at_300_k_w_per_m_k": 0.881, "along_x_y_and_z_at_300_k_w_per_m_k": [0.897, 0.887, 0.86], "by_temperature_w_per_m_k": {"100 K": 0.385, "150 K": 0.561, "200 K": 0.699, "250 K": 0.804, "300 K": 0.881, "400 K": 0.981, "500 K": 1.04, "600 K": 1.07}}, "dielectric_response": {"method": "Perturbation theory in r²SCAN+rVV10 by our DFT code, on a shifted 2×2×2 mesh, with the ions' part from the harmonic modes at Γ. One soft mode can dominate that part in a cell.", "known_error": "These weren't themselves checked against measurements. In 356 oxide cells both constants were a median 2% above those of a method in VASP, whose static constant erred by about 25% against measured oxides. That one was 1.6 to 1.8 times too high for five of nine films with much La or Zr, and only 0.4 to 0.6 of the four highest measured constants, those of Nb₂O₅, SrTa₂O₆, LaLuO₃ and a bismuth borate.", "electronic_dielectric_constant": 4.16, "static_dielectric_constant": 15.9, "mean_born_charges_e": {"Al": 3.0, "Hf": 5.02, "O": -2.35, "Ti": 4.68}}, "run_times": ["r²SCAN+rVV10 relaxation, perturbation theory with a field and Allen–Feldman sums in our DFT code (103 atoms): 762 s on 16 vCPUs (AMD EPYC)."]}